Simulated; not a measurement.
{"formula": "Mg6MnO8", "space_group": "Fm-3m", "property": "shifts of the vibrations at Γ with pressure", "method": {"name": "harmonic modes at Γ, from force constants by displacements in r²SCAN+U, in cells with 2% less and more volume, with the shape and atoms relaxed, in the same magnetic order", "program": "The DFT code, with our own scripts for the modes and their slopes", "known_error": "We haven't tested a magnet's slopes against measurement, but in 14 insulators without moments, half of 62 measured slopes, all under 10 cm⁻¹ per GPa, were met within 0.4."}, "notes": ["A Grüneisen parameter is −d ln ν/d ln V, and a slope is that times the frequency over the bulk modulus, both at zero pressure and 0 K.", "Polar modes are taken at their transverse frequencies.", "The magnetic order lowers the symmetry, and so splits some lines. Their means are given.", "In our tests, two codes' Grüneisen parameters differed by up to 0.15 for lines above 170 cm⁻¹, and mostly by up to 0.4 for those from 90 to 150, and none under 90 was compared.", "The remaining notes are on the crystal's structure and ground state.", "In our tests on oxides, the gap in r²SCAN with a U missed measured ones by 0.5 eV on average, and was about as often too wide as too narrow.", "r²SCAN+U can choose the wrong magnetic order, or give one to a crystal that really has none."], "structure": {"cell": {"a": 8.368}, "sites": [["Mg", "24d", 0, 0.25, 0.25], ["Mn", "4a", 0, 0, 0], ["O", "8c", 0.25, 0.25, 0.25], ["O", "24e", 0.2287, 0, 0]], "relaxed_in": "r²SCAN+U (U = 1.7 eV on Mn)", "starting_structure": "a calculated one from the Open Quantum Materials Database"}, "values": {"highest_mode_slope_cm-1_per_GPa": 2.6, "highest_mode_gruneisen_parameter": 0.63, "least_gruneisen_parameter_of_modes_from_50_cm-1": 0.63, "modes": [{"frequency_cm-1": 218, "symmetry": "T2u", "allowed_in": "neither Raman nor infrared", "gruneisen_parameter": 1.69, "slope_cm-1_per_GPa": 2.4, "kinetic_energy_and_motion": "Mg 96%"}, {"frequency_cm-1": 268, "symmetry": "T1u", "allowed_in": "infrared", "gruneisen_parameter": 0.72, "slope_cm-1_per_GPa": 1.3, "kinetic_energy_and_motion": "Mg 44%, Mn 44%"}, {"frequency_cm-1": 293, "symmetry": "Eu", "allowed_in": "neither Raman nor infrared", "gruneisen_parameter": 1.98, "slope_cm-1_per_GPa": 3.8, "kinetic_energy_and_motion": "Mg 100%"}, {"frequency_cm-1": 304, "symmetry": "T2u", "allowed_in": "neither Raman nor infrared", "gruneisen_parameter": 1.46, "slope_cm-1_per_GPa": 2.9, "kinetic_energy_and_motion": "Mg 89%"}, {"frequency_cm-1": 368, "symmetry": "T1g", "allowed_in": "neither Raman nor infrared", "gruneisen_parameter": 2.16, "slope_cm-1_per_GPa": 5.2, "kinetic_energy_and_motion": "O 100%"}, {"frequency_cm-1": 373, "symmetry": "T1u", "allowed_in": "infrared", "gruneisen_parameter": 1.24, "slope_cm-1_per_GPa": 3.0, "kinetic_energy_and_motion": "Mg 81%, O 18%"}, {"frequency_cm-1": 387, "symmetry": "T2g", "allowed_in": "Raman", "gruneisen_parameter": 1.76, "slope_cm-1_per_GPa": 4.5, "kinetic_energy_and_motion": "O 100%"}, {"frequency_cm-1": 427, "symmetry": "T1u", "allowed_in": "infrared", "gruneisen_parameter": 1.84, "slope_cm-1_per_GPa": 5.2, "kinetic_energy_and_motion": "Mg 69%, O 31%"}, {"frequency_cm-1": 446, "symmetry": "T1u", "allowed_in": "infrared", "gruneisen_parameter": 1.82, "slope_cm-1_per_GPa": 5.4, "kinetic_energy_and_motion": "O 62%, Mg 36%"}, {"frequency_cm-1": 470, "symmetry": "T2u", "allowed_in": "neither Raman nor infrared", "gruneisen_parameter": 1.97, "slope_cm-1_per_GPa": 6.1, "kinetic_energy_and_motion": "O 85%, Mg 15%"}, {"frequency_cm-1": 480, "symmetry": "Eg", "allowed_in": "Raman", "gruneisen_parameter": 0.66, "slope_cm-1_per_GPa": 2.1, "kinetic_energy_and_motion": "O 100%; stretches Mn–O"}, {"frequency_cm-1": 554, "symmetry": "T1u", "allowed_in": "infrared", "gruneisen_parameter": 1.09, "slope_cm-1_per_GPa": 4.0, "kinetic_energy_and_motion": "O 94%"}, {"frequency_cm-1": 563, "symmetry": "A2u", "allowed_in": "neither Raman nor infrared", "gruneisen_parameter": 0.91, "slope_cm-1_per_GPa": 3.4, "kinetic_energy_and_motion": "Mg 100%"}, {"frequency_cm-1": 586, "symmetry": "T2g", "allowed_in": "Raman", "gruneisen_parameter": 1.09, "slope_cm-1_per_GPa": 4.2, "kinetic_energy_and_motion": "O 100%"}, {"frequency_cm-1": 592, "symmetry": "T1u", "allowed_in": "infrared", "gruneisen_parameter": 0.72, "slope_cm-1_per_GPa": 2.8, "kinetic_energy_and_motion": "O 44%, Mn 31%, Mg 24%; stretches Mn–O"}, {"frequency_cm-1": 622, "symmetry": "A1g", "allowed_in": "Raman", "gruneisen_parameter": 0.63, "slope_cm-1_per_GPa": 2.6, "kinetic_energy_and_motion": "O 100%; stretches Mn–O"}], "bulk_modulus_GPa": 152}, "ground_state": {"method": "r²SCAN+U", "program": "dft", "energy_above_hull_meV_per_atom": 0, "magnetic_order": "antiferromagnetic"}, "notes_on_the_results": {"notes": ["A separate calculation of its harmonic spectrum, by frozen waves, found no imaginary mode at its own wavevectors."]}, "run_times": {"this_property": ["r²SCAN+U relaxation in a fixed cell, 5 runs (30 atoms, 150 k-points, spin-polarised): from 11 s (1 step) to 22 s (3 steps) on 16 vCPUs (AMD EPYC), summing to 81 s.", "r²SCAN+U finite-difference Γ-point phonons with their ground state, 3 runs (30 atoms, 36 k-points, spin-polarised): 1.8 to 3.6 min each on 16 vCPUs (AMD EPYC), summing to 7.6 min.", "Together these used 2.4 vCPU-hours."]}}